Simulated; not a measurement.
{"material": "amorphous SiO₂/largely crystalline HfO₂ with an oxide layer of Y", "family": "dipole layers between amorphous silica and largely crystalline hafnia", "design": {"dopant": "Y", "codopant": null, "share": 50}, "added_cations_1e14_per_cm2": {"Y": 7.26}, "method": "Learned potentials made this structure. NEP89 quenched the two films, and PET-MAD relaxed them, and then, with every mass set to 25 u, melted the middle of the stack at 5000 K, held it at 3200 K for 4.5 ps, cooled it to 1400 K in 9 ps and then to 100 K, and relaxed it. r²SCAN at 500 eV (PAW, Γ point, dipole correction) then relaxed it for up to 12 steps, towards 0.12 eV/Å. Atoms tagged 0 stayed where the potentials put them, and those tagged 2 moved as one body. The undoped stacks' and crystalline oxides' values were calculated beforehand in the DFT code, with the same PAW files. A threshold shift is the vacuum step of a blank, which is the same stack with a layer of HfO₂, less this stack's.", "check_against_measurements": "This method missed its check: for six elements, differences between mean shifts were 0.32 V off, where 0.25 was allowed and predicting no change gives 0.44. That supports a large change's direction, and not its size. The other quantities are unchecked. Measured with Y alone, in other stacks: −0.14 V for 0.1 nm of its oxide, and −0.22 V for 0.7 nm (Zheng et al., IEEE Transactions on Electron Devices, 2022).", "limits": "There is no silicon channel, gate metal or fixed charge, and the layer was put at the interface by hand. The potentials have no explicit long-range electrostatics. PET-MAD's energies favour large dipoles more than r²SCAN's do, so it probably exaggerates differences between layers. The slab's free faces can set its gap. The melt's height is fixed by an assumed volume for each oxide, which the added thickness mostly repeats.", "note": "This is one small glass. Its step scatters from glass to glass by 0.6 to 1.2 V, depending on the layer, so only the mean of many is a prediction. A state's shares are as the DFT code divides it among the atoms, and another division would give other shares.", "zero_of_the_shifts": "The blank only adds HfO₂ to HfO₂, which should shift nothing, yet its vacuum step lies 0.26 ± 0.05 V from that of the stack with no layer, for an unknown cause. So the zero of these shifts is unsure by about that much, and those from the blank were mostly more negative than the measured ones.", "threshold_shift_of_all_cells_V": {"mean": -0.468, "standard_error": 0.07, "cells": 128, "mean_from_the_stack_with_no_layer": -0.203}, "r2SCAN": {"vacuum_step_hafnia_less_silica_eV": -0.961, "slab_gap_eV": 4.335, "highest_filled_state_shares": {"Si": 0.01, "O": 0.94, "Hf": 0.01, "Y": 0.05}, "lowest_empty_state_shares": {"Si": 0.03, "O": 0.53, "Hf": 0.29, "Y": 0.15}, "threshold_shift_V": -0.287, "largest_force_left_eV_per_angstrom": 0.101, "dopants": {"Y": {"effective_coordination_number": 5.26, "oxygen_bond_angstrom": 2.268, "share_of_its_oxygens_on_Si": 0.36, "share_of_its_oxygens_on_Hf": 0.64}}, "Si_O_Si_bridges": 42, "oxygens_on_one_Si": 12, "O_O_bonds": 0}, "structure_from_the_learned_potentials": {"cell_angstrom": [10.5, 10.5, 29.0], "elements": "Si O O O O O O Si O Si O O Si O Si Si O O O O O O O Si O Si Si Si O Si O O Si O Si O O O Si Si O O O O O O Si Si O O O O O O Si Si O O O O O Si Si O O O O Si O Si O Si Hf O O Hf O O Hf Hf Hf O O Hf O O Hf O O O O O O Hf Hf O O Hf O O O O O O O O Hf O O Hf O O Hf Hf O O Hf O O O O O O Hf O Hf O O O Hf O O O Hf Hf Hf Hf O O O O O Hf Hf O O Y O Y O Y Y O Y Y O O O Y O O O O Y", "tags": "11101010101011101001100101010110001111101001011000011100110100110100000121111222111222112121221211121112111222122122121122212111121221212121222211111111111111111111", "positions_angstrom": [[9.735, 3.817, 12.607], [3.045, 8.736, 11.388], [1.222, 0.108, 14.851], [4.388, 4.452, 5.995], [1.77, 6.438, 10.803], [7.135, 4.186, 5.928], [3.834, 3.529, 14.436], [8.097, 5.47, 6.304], [8.255, 4.512, 12.817], [2.338, 1.19, 5.74], [6.311, 1.069, 9.778], [5.652, 2.505, 7.373], [5.615, 7.56, 9.509], [7.058, 6.847, 9.591], [1.539, 6.053, 12.342], [0.326, 8.301, 8.365], [5.661, 8.996, 10.245], [5.387, 7.601, 7.973], [7.51, 8.94, 6.906], [7.987, 9.82, 10.889], [6.522, 7.347, 17.109], [2.685, 3.723, 7.708], [7.8, 0.941, 7.497], [0.124, 1.936, 10.417], [9.202, 10.196, 5.351], [6.905, 5.036, 12.022], [0.176, 9.542, 5.682], [3.993, 4.158, 12.961], [9.549, 5.746, 5.603], [2.913, 1.872, 11.331], [10.379, 9.428, 11.903], [5.148, 8.707, 5.711], [6.307, 1.23, 8.144], [0.181, 9.492, 7.296], [2.684, 7.674, 10.253], [6.456, 6.564, 12.261], [9.711, 8.465, 9.493], [4.212, 6.953, 10.101], [7.293, 5.33, 9.043], [5.132, 10.328, 5.967], [3.147, 5.657, 12.977], [1.743, 5.409, 5.767], [5.978, 4.854, 8.209], [5.92, 10.28, 12.34], [0.517, 6.892, 7.574], [3.238, 1.84, 9.698], [5.32, 8.21, 16.51], [0.481, 6.482, 6.0], [0.49, 7.967, 5.215], [2.345, 2.781, 5.282], [3.814, 0.568, 5.422], [1.887, 9.6, 17.969], [1.848, 8.376, 9.062], [3.176, 3.409, 11.782], [2.765, 4.144, 6.137], [6.256, 7.944, 6.642], [7.299, 4.552, 10.468], [3.506, 8.634, 13.961], [8.501, 5.274, 7.879], [9.649, 2.926, 11.232], [6.557, 0.323, 5.305], [7.849, 10.387, 6.235], [6.482, 10.307, 10.829], [9.932, 0.599, 9.867], [1.267, 0.123, 5.11], [0.851, 2.688, 9.189], [5.297, 0.058, 7.593], [2.272, 2.344, 8.453], [1.971, 1.234, 7.323], [5.749, 4.013, 6.819], [7.004, 6.656, 6.024], [9.548, 9.68, 10.592], [10.03, 2.279, 23.455], [1.615, 5.266, 15.339], [4.672, 3.95, 19.961], [8.338, 4.005, 17.841], [3.488, 3.804, 17.173], [3.632, 4.028, 23.881], [2.19, 7.526, 22.36], [4.781, 5.776, 23.448], [0.696, 2.194, 19.736], [4.658, 0.93, 19.269], [1.668, 1.978, 17.92], [10.028, 5.778, 23.463], [6.03, 5.777, 21.863], [6.072, 0.526, 23.829], [5.985, 2.398, 19.8], [9.245, 0.68, 16.662], [8.881, 7.529, 23.89], [4.201, 6.398, 19.042], [8.884, 0.535, 23.889], [2.034, 0.57, 20.179], [8.882, 4.027, 23.885], [4.779, 9.274, 23.453], [8.291, 7.691, 17.937], [0.78, 9.272, 21.878], [9.445, 2.683, 18.909], [6.034, 5.625, 19.656], [9.096, 5.836, 18.228], [0.823, 4.03, 23.828], [2.151, 7.915, 20.024], [6.353, 4.719, 17.929], [7.307, 4.034, 20.212], [3.308, 9.275, 22.066], [9.931, 8.775, 18.54], [3.911, 1.275, 16.24], [0.796, 9.43, 19.814], [8.56, 2.28, 22.066], [0.824, 0.528, 23.828], [7.446, 7.528, 22.356], [7.163, 0.67, 20.257], [3.632, 7.526, 23.88], [10.031, 9.278, 23.465], [0.224, 5.94, 16.73], [8.559, 9.28, 22.079], [3.304, 5.777, 22.064], [3.198, 0.67, 17.951], [0.787, 2.277, 21.872], [5.703, 9.16, 15.302], [1.855, 3.817, 20.18], [0.778, 5.781, 21.876], [3.311, 2.275, 22.071], [6.073, 4.033, 23.828], [3.105, 4.634, 18.877], [3.633, 0.524, 23.884], [2.813, 7.668, 18.097], [7.066, 7.406, 19.938], [3.494, 0.891, 12.46], [7.711, 3.743, 15.978], [7.446, 0.53, 22.361], [1.681, 5.942, 18.15], [8.558, 5.78, 22.075], [6.072, 7.523, 23.824], [2.672, 6.975, 14.81], [7.443, 4.03, 22.356], [8.498, 0.735, 18.54], [4.779, 2.277, 23.46], [9.447, 7.534, 16.258], [6.033, 2.283, 21.878], [10.283, 3.996, 16.703], [0.822, 7.529, 23.838], [6.033, 9.273, 21.871], [2.194, 4.026, 22.355], [2.196, 0.526, 22.357], [7.414, 9.578, 18.179], [0.445, 4.898, 12.431], [8.488, 2.023, 15.064], [4.49, 9.03, 17.792], [1.803, 3.106, 15.804], [10.088, 2.884, 13.866], [4.821, 0.422, 14.317], [5.003, 8.186, 12.417], [1.319, 1.46, 11.453], [5.864, 9.43, 19.632], [1.713, 9.831, 12.877], [1.252, 7.299, 13.325], [5.568, 4.213, 12.568], [9.972, 0.497, 19.928], [0.199, 9.503, 16.303], [1.584, 7.699, 16.316], [6.377, 1.762, 14.799], [7.012, 2.144, 18.049], [4.118, 7.083, 16.262], [5.497, 3.273, 16.149]]}, "structure_after_r2SCAN": {"cell_angstrom": [10.5, 10.5, 29.0], "elements": "Si O O O O O O Si O Si O O Si O Si Si O O O O O O O Si O Si Si Si O Si O O Si O Si O O O Si Si O O O O O O Si Si O O O O O O Si Si O O O O O Si Si O O O O Si O Si O Si Hf O O Hf O O Hf Hf Hf O O Hf O O Hf O O O O O O Hf Hf O O Hf O O O O O O O O Hf O O Hf O O Hf Hf O O Hf O O O O O O Hf O Hf O O O Hf O O O Hf Hf Hf Hf O O O O O Hf Hf O O Y O Y O Y Y O Y Y O O O Y O O O O Y", "tags": "11101010101011101001100101010110001111101001011000011100110100110100000121111222111222112121221211121112111222122122121122212111121221212121222211111111111111111111", "positions_angstrom": [[9.763, 3.924, 12.577], [3.078, 8.834, 11.341], [1.272, 0.23, 14.802], [4.388, 4.452, 5.995], [1.797, 6.521, 10.799], [7.135, 4.186, 5.928], [3.848, 3.59, 14.4], [8.097, 5.47, 6.304], [8.286, 4.624, 12.794], [2.338, 1.19, 5.74], [6.333, 1.104, 9.771], [5.652, 2.505, 7.373], [5.647, 7.587, 9.509], [7.088, 6.868, 9.552], [1.578, 6.147, 12.342], [0.326, 8.301, 8.365], [5.737, 9.033, 10.214], [5.387, 7.601, 7.973], [7.51, 8.94, 6.906], [8.026, 9.888, 10.94], [6.588, 7.544, 17.095], [2.685, 3.723, 7.708], [7.8, 0.941, 7.497], [0.127, 2.006, 10.412], [9.202, 10.196, 5.351], [6.92, 5.116, 12.009], [0.176, 9.542, 5.682], [4.012, 4.24, 12.937], [9.549, 5.746, 5.603], [2.923, 1.954, 11.32], [10.428, 9.479, 11.882], [5.148, 8.707, 5.711], [6.307, 1.23, 8.144], [0.181, 9.492, 7.296], [2.714, 7.745, 10.236], [6.466, 6.643, 12.221], [9.716, 8.508, 9.492], [4.236, 7.014, 10.107], [7.294, 5.339, 9.035], [5.132, 10.328, 5.967], [3.181, 5.737, 12.962], [1.743, 5.409, 5.767], [5.978, 4.854, 8.209], [5.917, 10.351, 12.316], [0.517, 6.892, 7.574], [3.242, 1.864, 9.691], [5.373, 8.388, 16.496], [0.481, 6.482, 6.0], [0.49, 7.967, 5.215], [2.345, 2.781, 5.282], [3.814, 0.568, 5.422], [1.955, 9.785, 17.928], [1.858, 8.407, 9.032], [3.208, 3.492, 11.747], [2.765, 4.144, 6.137], [6.256, 7.944, 6.642], [7.29, 4.586, 10.467], [3.542, 8.764, 13.933], [8.501, 5.274, 7.879], [9.663, 3.029, 11.202], [6.557, 0.323, 5.305], [7.849, 10.387, 6.235], [6.518, 10.352, 10.824], [9.943, 0.66, 9.874], [1.267, 0.123, 5.11], [0.85, 2.724, 9.162], [5.297, 0.058, 7.593], [2.272, 2.344, 8.453], [1.971, 1.234, 7.323], [5.749, 4.013, 6.819], [7.004, 6.656, 6.024], [9.579, 9.732, 10.589], [10.132, 2.481, 23.413], [1.686, 5.414, 15.338], [4.762, 4.146, 19.928], [8.422, 4.179, 17.807], [3.59, 3.972, 17.15], [3.735, 4.23, 23.84], [2.292, 7.728, 22.318], [4.883, 5.978, 23.406], [0.787, 2.394, 19.705], [4.761, 1.132, 19.222], [1.748, 2.17, 17.891], [10.131, 5.98, 23.422], [6.132, 5.979, 21.821], [6.174, 0.728, 23.787], [6.073, 2.596, 19.778], [9.333, 0.861, 16.647], [8.983, 7.731, 23.848], [4.28, 6.584, 19.006], [8.986, 0.737, 23.848], [2.13, 0.762, 20.13], [8.984, 4.229, 23.843], [4.881, 9.475, 23.412], [8.365, 7.875, 17.915], [0.882, 9.473, 21.836], [9.535, 2.873, 18.894], [6.112, 5.825, 19.61], [9.172, 6.02, 18.199], [0.926, 4.232, 23.786], [2.245, 8.106, 19.996], [6.439, 4.916, 17.886], [7.393, 4.229, 20.165], [3.41, 9.477, 22.024], [10.007, 8.948, 18.524], [3.967, 1.426, 16.226], [0.882, 9.624, 19.777], [8.662, 2.481, 22.024], [0.926, 0.73, 23.786], [7.548, 7.73, 22.314], [7.257, 0.868, 20.222], [3.734, 7.728, 23.839], [10.133, 9.479, 23.423], [0.284, 6.109, 16.713], [8.661, 9.482, 22.037], [3.406, 5.978, 22.023], [3.274, 0.844, 17.944], [0.889, 2.479, 21.831], [5.733, 9.329, 15.275], [1.949, 4.009, 20.141], [0.88, 5.983, 21.834], [3.413, 2.477, 22.03], [6.175, 4.235, 23.786], [3.199, 4.816, 18.841], [3.735, 0.726, 23.842], [2.877, 7.84, 18.079], [7.164, 7.601, 19.902], [3.51, 0.975, 12.438], [7.784, 3.865, 15.951], [7.549, 0.731, 22.32], [1.757, 6.111, 18.124], [8.66, 5.981, 22.033], [6.174, 7.725, 23.782], [2.722, 7.119, 14.807], [7.546, 4.231, 22.314], [8.588, 0.927, 18.522], [4.881, 2.478, 23.419], [9.505, 7.709, 16.229], [6.135, 2.485, 21.836], [10.346, 4.167, 16.679], [0.925, 7.73, 23.796], [6.135, 9.474, 21.829], [2.297, 4.228, 22.314], [2.298, 0.727, 22.315], [7.498, 9.776, 18.153], [0.467, 5.006, 12.405], [8.541, 2.135, 15.029], [4.556, 9.213, 17.771], [1.871, 3.259, 15.794], [10.125, 2.993, 13.83], [4.846, 0.58, 14.296], [5.021, 8.278, 12.405], [1.325, 1.568, 11.455], [5.956, 9.625, 19.597], [1.752, 9.924, 12.855], [1.302, 7.398, 13.316], [5.591, 4.292, 12.561], [10.075, 0.687, 19.89], [0.255, 9.669, 16.278], [1.641, 7.865, 16.292], [6.421, 1.902, 14.759], [7.103, 2.335, 18.027], [4.186, 7.252, 16.232], [5.58, 3.404, 16.141]]}, "run_times": ["melt and quench of 2 cells with the learned potential PET-MAD, 64 runs (164 atoms): 2,638 to 8,267 s each on 4 vCPUs (AMD EPYC, Intel Xeon).", "r²SCAN relaxation, 128 runs (164 atoms): 107 to 719 s each on 16 vCPUs (AMD EPYC, Intel Xeon).", "HSE06 single point, 4 runs (164 atoms): 399 to 619 s each on 16 vCPUs (AMD EPYC, Intel Xeon)."]}